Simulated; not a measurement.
{"formula": "Cu3Nb(PO4)4", "space_group": "Pm", "property": "orbital make-up of the electronic states", "method": {"name": "r²SCAN, with Löwdin's projections of the states", "program": "our DFT code", "known_error": "In our tests on 61 crystals, our DFT code and VASP agreed within 0.05 eV on a centre and 1 point on a share nine times in ten, but another choice of orbitals often changes a share by 10 to 60% of itself, and typically moves a centre by 0.1 eV, or by 0.3 for an early metal's d and 0.7 for a metal's p."}, "notes": ["Our DFT code projects the states on free atoms' orbitals, made orthogonal by Löwdin's method, and our own script averages over energy, so counts and shares are approximate.", "A shell's centre is the mean energy of the middle 80% of its filled states, over all its element's atoms, and its marks are the means around their 10% and 90% points. Its count includes its share of the bonds, so a formally empty shell has one too.", "What a shell has below the lowest energy that is counted, as in the 2s bands of N, O and F, is left out, so its count can be short.", "Energies are from the Fermi level, and states are counted down to −12 eV. A shell may have gaps between its marks, so its centre is a mean and needn't be a level. Weight in a distant band can pull a mark far out, and the centre too.", "Densities of states are of both spins, and are converged to about 5%, except beside narrow peaks and in dips. Those at the Fermi level are averaged over about 0.1 eV, so beside a steep edge they take in its tail.", "The rest of the states lies in shells that aren't named, such as most elements' outer s, or in no orbital, as between the atoms. Most metals' empty p shells aren't projected on, so their neighbours' counts and shares take in part of that weight.", "The remaining notes are on the crystal's structure and ground state.", "Without a U, r²SCAN can turn an insulating oxide or halide with moments into a metal.", "r²SCAN can give a metal moments that are too large, or that the real one lacks, and can choose the wrong order."], "caution": "The crystal's structure or ground state is in some doubt; see the notes after the results.", "values": {"filled_shells": {"Cu 3d": {"electrons_per_atom": 9.1, "centre_eV": -2.7, "lower_mark_eV": -5.2, "upper_mark_eV": -1.0}, "Nb 4d": {"electrons_per_atom": 2.5, "centre_eV": -5.96, "lower_mark_eV": -9.2, "upper_mark_eV": -2.8}, "P 3p": {"electrons_per_atom": 1.0, "centre_eV": -6.12, "lower_mark_eV": -8.0, "upper_mark_eV": -2.8}, "O 2p": {"electrons_per_atom": 5.0, "centre_eV": -4.07, "lower_mark_eV": -7.6, "upper_mark_eV": -1.3}}, "states_at_the_fermi_level_per_eV_per_atom": 0.071, "mean_states_per_eV_per_atom_in_ranges_from_the_fermi_level": {"−1.5 to 0 eV": 0.45, "−0.3 to 0 eV": 0.096, "0 to 0.3 eV": 0.062, "0 to 1.5 eV": 0.11}, "shares_at_the_fermi_level_percent": {"Cu 3d": 54, "O 2p": 41, "P 3p": 1, "the rest": 5}, "states_at_the_fermi_level_per_eV_per_atom_of_its_element": {"Cu 3d": 0.31, "Nb 4d": 0.002, "P 3p": 0.003, "O 2p": 0.043}}, "structure": {"cell": {"a": 4.863, "b": 5.905, "c": 9.736, "beta": 90.91}, "sites": [["Cu", "1a", 0, 0, 0], ["Cu", "1a", 0.3284, 0, 0.5214], ["Cu", "1b", 0.522, 0.5, 0.9502], ["Nb", "1b", 0.8806, 0.5, 0.445], ["P", "1a", 0.5382, 0, 0.8234], ["P", "1a", 0.8519, 0, 0.3136], ["P", "1b", 0.0495, 0.5, 0.1206], ["P", "1b", 0.3077, 0.5, 0.6411], ["O", "1a", 0.1565, 0, 0.3478], ["O", "1a", 0.2289, 0, 0.8438], ["O", "1a", 0.58, 0, 0.6669], ["O", "1a", 0.779, 0, 0.1642], ["O", "1b", 0.0963, 0.5, 0.2852], ["O", "1b", 0.2808, 0.5, 0.7918], ["O", "1b", 0.6035, 0.5, 0.5902], ["O", "1b", 0.7385, 0.5, 0.1109], ["O", "2c", 0.1951, 0.2924, 0.0626], ["O", "2c", 0.147, 0.3041, 0.5648], ["O", "2c", 0.6957, 0.2022, 0.8913], ["O", "2c", 0.7145, 0.2106, 0.3878]], "relaxed_in": "r²SCAN", "starting_structure": "a calculated one from the Materials Project"}, "ground_state": {"method": "r²SCAN", "program": "our DFT code", "energy_above_hull_meV_per_atom": 79, "magnetic_order": "ferrimagnetic", "kind_of_order_is_decided_in_this_method": false}, "notes_on_the_results": {"notes": ["Within 1.5 eV of the Fermi level the density of states, per eV and atom and averaged over about 0.1 eV, is highest (0.94) at the lower end of that range. Within 1.5 eV of the Fermi level it is lowest (0.042) at +0.35 eV.", "The remaining notes are on the crystal's structure and ground state.", "The magnetic order is undecided, since the lowest states are too close to rank with confidence.", "The gap depends on the order: in r²SCAN and on the same k-points, another state, with opposed spins and no net moment, has a gap of 0.21 eV."]}, "run_times": {"this_property": ["Our DFT code, r²SCAN single point with density of states (24 atoms, 168 k-points, 1,078-point k-mesh for the density of states, spin-polarised): 4.8 min on 16 vCPUs (AMD EPYC)."]}}